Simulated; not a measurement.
{"formula": "HfPt5Al", "space_group": "P4/mmm", "property": "electric field gradients and quadrupole couplings", "method": {"name": "r²SCAN", "program": "dft", "known_error": "These runs use's own PAW data, which differ from the ground state's."}, "notes": ["The gradients are for atoms at rest. Vzz is the tensor's principal value of largest size. A coupling is the size of eQVzz/h, for the isotope's tabulated quadrupole moment Q (Stone, IAEA, INDC(NDS)-0833, 2021). A site's number counts its element's sites in the structure's order.", "Spin–orbit coupling is left out, which can move the gradients at and beside Hf and Pt. In our tests it moved some heavy elements' by next to nothing, and Bi's in Bi₂Se₃ by over half."], "caution": "Some of these results are doubtful; see the notes after them.", "structure": {"cell": {"a": 3.996, "c": 7.073}, "sites": [["Hf", "1a", 0, 0, 0], ["Pt", "1c", 0.5, 0.5, 0], ["Pt", "4i", 0, 0.5, 0.2836], ["Al", "1d", 0.5, 0.5, 0.5]], "relaxed_in": "r²SCAN", "starting_structure": "a calculated one from the Alexandria database"}, "values": {"sites": {"Hf": {"Vzz_1e21_V_per_m2": -5.92, "asymmetry": 0.0, "isotope": "177Hf", "quadrupole_coupling_size_MHz": 482, "highest_NQR_line_MHz": 103}, "Pt1": {"Vzz_1e21_V_per_m2": -16.5, "asymmetry": 0.0, "Vzz_axis": "along c"}, "Pt2": {"Vzz_1e21_V_per_m2": -9.41, "asymmetry": 0.43, "Vzz_axis": "at right angles to c"}, "Al": {"Vzz_1e21_V_per_m2": 0.21, "asymmetry": 0.0, "isotope": "27Al", "quadrupole_coupling_size_MHz": 0.745, "highest_NQR_line_MHz": 0.223}}}, "ground_state": {"method": "r²SCAN", "program": "dft", "energy_above_hull_meV_per_atom": 16, "magnetic_order": "none"}, "notes_on_the_results": {"notes": ["By Löwdin's projections in the DFT code, Pt1's d orbitals hold 9.02 electrons, and dxy + dx²−y² − (dxz + dyz)/2 − dz² is −0.02, with z along the axis of Vzz; Pt2's d orbitals hold 9.02 electrons, and dxy + dx²−y² − (dxz + dyz)/2 − dz² is +0.05, with z along the axis of Vzz. These counts move charge from anions to cations, so they compare only between sites with like neighbours, and to about 0.03 electron. A positive imbalance makes Vzz more positive, but uneven p orbitals, which aren't counted, often outweigh it.", "The gradient at Pt1 and Pt2 is what is left of large parts that cancel.", "At Hf and Al, a coarser mesh of k-points may change the gradient by up to a quarter, or by 0.04 × 10²¹ V/m² where it is small.", "We haven't compared a gradient at Pt1 and Pt2 with measurement, so the known error doesn't cover it."]}, "run_times": {"this_property": ["r²SCAN single point with electric field gradients (7 atoms, 3,468 k-points): 45 s on 4 vCPUs (Intel Xeon).", "r²SCAN single point with electric field gradients on a coarser k-mesh as a check (7 atoms, 1,536 k-points): 17 s on 4 vCPUs (Intel Xeon).", "r²SCAN single point (7 atoms, 810 k-points): 22 s on 4 vCPUs (AMD EPYC).", "Together these used 5.6 vCPU-minutes."]}}